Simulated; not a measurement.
{"formula": "ZrS2", "space_group": "Fd-3m", "property": "orbital make-up of the electronic states", "method": {"name": "r²SCAN, with Löwdin's projections of the states", "program": "our DFT code", "known_error": "In our tests on 61 crystals, our DFT code and VASP agreed within 0.05 eV on a centre and 1 point on a share nine times in ten, but another choice of orbitals often changes a share by 10 to 60% of itself, and typically moves a centre by 0.1 eV, or by 0.3 for an early metal's d and 0.7 for a metal's p."}, "notes": ["Our DFT code projects the states on free atoms' orbitals, made orthogonal by Löwdin's method, and our own script averages over energy, so counts and shares are approximate.", "A shell's centre is the mean energy of the middle 80% of its filled states, over all its element's atoms, and its marks are the means around their 10% and 90% points. Its count includes its share of the bonds, so a formally empty shell has one too.", "Energies are from the valence-band top, and states are counted down to −17 eV. A shell may have gaps between its marks, so its centre is a mean and needn't be a level. Weight in a distant band can pull a mark far out, and the centre too.", "The shares of the highest filled and the lowest empty state are means over any states that are degenerate with them. Those within 0.3 eV can differ, since a flatter band nearby can outweigh that state.", "The rest of the states lies in shells that aren't named, such as most elements' outer s, or in no orbital, as between the atoms. Most metals' empty p shells aren't projected on, so their neighbours' counts and shares take in part of that weight."], "values": {"filled_shells": {"Zr 4d": {"electrons_per_atom": 2.6, "centre_eV": null, "lower_mark_eV": null, "upper_mark_eV": -1.4}, "S 3p": {"electrons_per_atom": 4.6, "centre_eV": -2.14, "lower_mark_eV": -3.6, "upper_mark_eV": -0.7}}, "shares_within_0.3_eV_of_the_valence_band_top_percent": {"S 3p": 93, "Zr 4d": 5, "the rest": 2}, "shares_within_0.3_eV_of_the_conduction_band_bottom_percent": {"Zr 4d": 87, "S 3p": 9, "the rest": 3}, "shares_of_the_highest_filled_state_percent": {"S 3p": 98, "the rest": 2}, "shares_of_the_lowest_empty_state_percent": {"Zr 4d": 94, "S 3p": 3, "the rest": 3}}, "structure": {"origin_choice": 2, "cell": {"a": 10.471}, "sites": [["Zr", "16c", 0, 0, 0], ["S", "32e", 0.2455, 0.2455, 0.2455]], "relaxed_in": "r²SCAN", "starting_structure": "a calculated one from the Alexandria database"}, "ground_state": {"method": "r²SCAN", "program": "our DFT code", "energy_above_hull_meV_per_atom": 8, "magnetic_order": "none"}, "notes_on_the_results": {"notes": ["Part of Zr 4d lies far down, among the s bands, which pull its lower mark down to −9.8 eV, and can pull its centre too, which comes out at −3.22 eV, so neither is given as a value.", "The remaining notes are on the crystal's structure and ground state.", "The crystal lies 8 meV per atom above another structure of this formula, one from the Materials Project in space group P-3m1.", "At its size, the gap in r²SCAN is typically 20 to 40% too narrow, by our tests, and can be under half the real one."]}, "run_times": {"this_property": ["Our DFT code, r²SCAN single point with density of states (12 atoms, 5×5×5 k-mesh, 9×9×9 k-mesh for the density of states): 5 s on 16 vCPUs (AMD EPYC)."]}}